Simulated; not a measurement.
{"formula": "HfRuSi", "space_group": "P-62m", "property": "surface energy and work function", "of": {"face": "(1 0 -1 0)", "termination": "Hf, with Si at 0.47 Å beneath it as cut"}, "method": {"name": "r²SCAN on a slab", "program": "dft", "known_error": "In our r²SCAN tests, work functions were 0.2 eV too low on average and up to 0.7 (37 faces of 16 crystals), and five elements' mean surface energies within 21% of measurement; compounds' are untested."}, "notes": ["The surface stress is rough: in our test on one face of a metal, it went from 0.8 to 1.9 N/m with the mesh and the thickness.", "The cut breaks 16.4 Hf–Hf (3.45 Å), 16.4 Hf–Ru (2.90 Å), 16.4 Hf–Si (2.71 Å) and 8.2 Ru–Si (2.55 Å) bonds per nm², for the two new faces together.", "The slab is bare and stoichiometric. A learned potential (PET-OMat) chose its cut and starting positions, from which r²SCAN relaxed it. A reconstruction may have been missed, and no other thickness was tried.", "The values leave out spin–orbit coupling.", "The remaining notes are on the crystal's structure and ground state.", "A real form can lie above another if it is made at high pressure or temperature. DFT can also misrank two forms, as r²SCAN puts rutile above anatase, and hcp Co above bcc."], "caution": "Some of these results are doubtful; see the notes after them.", "structure": {"cell": {"a": 6.626, "c": 3.671}, "sites": [["Hf", "3f", 0.415, 0, 0], ["Ru", "3g", 0.7545, 0, 0.5], ["Si", "1a", 0, 0, 0], ["Si", "2d", "1/3", "2/3", 0.5]], "relaxed_in": "r²SCAN", "starting_structure": "a calculated one from the Materials Project", "slab": {"atoms": 27, "thickness_A": 17.2, "surface_cell": {"a": 3.67, "b": 6.63, "gamma": 90.0}}}, "values": {"surface_energy_J_per_m2": 2.74, "work_function_eV": 4.05, "tensile_surface_stress_averaged_over_directions_N_per_m": 4.3, "outer_atoms_move_out_from_slab_middle_A": {"Hf": -0.18}}, "ground_state": {"method": "r²SCAN", "program": "dft", "energy_above_hull_meV_per_atom": 12, "magnetic_order": "none"}, "notes_on_the_results": {"notes": ["The final run, on a finer mesh than the relaxation's, leaves forces of up to 0.09 eV/Å, so the moves are rough.", "The remaining notes are on the crystal's structure and ground state.", "The crystal lies 12 meV per atom above another structure of this formula, one from the Materials Project in space group Ima2."]}, "run_times": {"this_property": ["The learned potential PET-OMat, first guess at the structure, which DFT may not use (9 atoms): 10 s on 4 vCPUs (AMD EPYC).", "The learned potential PET-OMat, screening and relaxations of candidate slabs, 3 runs (at most 112 atoms): from 21 s (1 face) to 5.5 min (11 faces) on 16 vCPUs (AMD EPYC), summing to 7.0 min.", "r²SCAN relaxation in a fixed cell, 3 runs (cell with vacuum): from 27 s (27 atoms, 36 k-points, 5 steps) to 1.7 min (45 atoms, 25 k-points, 6 steps) on 16 vCPUs (AMD EPYC), summing to 3.1 min.", "r²SCAN single point, 3 runs (cell with vacuum): from 25 s (27 atoms, 81 k-points) to 1.9 min (45 atoms, 64 k-points) on 16 vCPUs (AMD EPYC), summing to 3.0 min.", "r²SCAN single point, 3 runs (9 atoms): from 32 s (1,458 k-points) to 2.1 min (1,728 k-points) on 4 vCPUs (AMD EPYC), summing to 4.5 min.", "Together these used 3.8 vCPU-hours.", "These runs were for 3 cuts of its faces together."]}}